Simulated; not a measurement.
{"formula": "YInSi", "space_group": "Cmcm", "property": "electric field gradients and quadrupole couplings", "method": {"name": "r²SCAN", "program": "dft", "known_error": "In our tests on 74 crystals, 83 quadrupole couplings of various elements lay typically 10% from the measured ones, and within 25% four times in five, though small ones can be far off."}, "notes": ["The gradients are for atoms at rest. Vzz is the tensor's principal value of largest size. A coupling is the size of eQVzz/h, for the isotope's tabulated quadrupole moment Q (Stone, IAEA, INDC(NDS)-0833, 2021).", "Spin–orbit coupling is left out, which can move the gradients at and beside In. In our tests it moved some heavy elements' by next to nothing, and Bi's in Bi₂Se₃ by over half."], "caution": "Some of these results are doubtful; see the notes after them.", "values": {"sites": {"Y": {"Vzz_1e21_V_per_m2": 2.07, "asymmetry": 0.61}, "In": {"Vzz_1e21_V_per_m2": 6.7, "asymmetry": 0.9, "Vzz_axis": "along c", "isotope": "115In", "quadrupole_coupling_size_MHz": 125, "highest_NQR_line_MHz": 19.4}, "Si": {"Vzz_1e21_V_per_m2": -3.6, "asymmetry": 0.98}}}, "structure": {"cell": {"a": 4.213, "b": 17.087, "c": 3.794}, "sites": [["Y", "4c", 0, 0.0905, 0.25], ["In", "4c", 0, 0.287, 0.25], ["Si", "4c", 0, 0.4563, 0.25]], "relaxed_in": "r²SCAN", "starting_structure": "a calculated one from the Alexandria database"}, "ground_state": {"method": "r²SCAN", "program": "dft", "energy_above_hull_meV_per_atom": 78, "magnetic_order": "none"}, "notes_on_the_results": {"notes": ["By Löwdin's projections, In's p orbital along the axis of Vzz holds 0.61 electrons, and the two across it 0.71 each on average. These counts move charge from anions to cations, so they compare only between sites with like neighbours, and to about 0.03 electron. In our tests an imbalance of under 0.2 electron followed the gradient poorly.", "At Y and Si, a coarser mesh of k-points may change the gradient by up to a quarter, or by 0.04 × 10²¹ V/m² where it is small.", "Where the asymmetry is near 1, Vzz's sign and axis say little."]}, "run_times": {"this_property": ["r²SCAN single point with electric field gradients (6 atoms, 2,880 k-points): 15 s on 16 vCPUs (Intel Xeon).", "r²SCAN single point with electric field gradients (6 atoms, 1,404 k-points): 25 s on 4 vCPUs (AMD EPYC).", "r²SCAN single point (6 atoms, 640 k-points): 19 s on 4 vCPUs (AMD EPYC).", "Together these used 6.9 vCPU-minutes."]}}